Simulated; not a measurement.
{"material": "TaGe₂ on GaN(0001)", "family": "contacts to nitride semiconductors", "design": {"semiconductor": "GaN", "face": "(0001)", "contact": "TaGe2"}, "name": "TaGe₂ on GaN(0001)", "semiconductor": "GaN", "semiconductor_face": "(0001)", "contact": "TaGe2", "contact_structure": "CrSi₂ type", "contact_space_group": "P6_222", "spin": "none, so any magnetic order is left out", "terminating_element": null, "segregated_element": null, "method": "Periodic cells of alternating semiconductor and contact, each with two interfaces and its own orientation of the contact, which takes the strain. The learned potential PET-MAD chose each cell's endings and arrangement. Our DFT code then relaxed all but the semiconductor's middle in r²SCAN (PAW, 480 eV). A barrier joins r²SCAN's Fermi level to the bulk's HSE06 band edges through the electrostatic potential in that middle, with spin–orbit coupling in the valence edge. It is the named face's, and the interface energy is the mean of that face's and the opposite one's. The interface energy is against the bulk semiconductor and the strained contact, whose strain energy is the learned potential's, at the chemical potentials given, which are in the middle of any range that is left free, and against the pure element for any added atoms. That with no reservoir has each cell at the potentials that favour it least, of those that the two crystals allow. A relaxation has settled once its forces are under 0.12 eV/Å and the next step promises under 0.03 eV, or once they are under 0.35 eV/Å and two steps have gained under 0.03 eV.", "check_against_measurements": {"summary": "This method failed its comparison with measurements on such contacts. Against published electron barriers of 13 contacts on GaN and AlN, it was 1.16 eV off (root mean square), though studies of n-type and p-type layers differ by more than that among themselves. Within one study, the difference between two contacts was 1.00 eV off, which is worse than the 0.42 eV of predicting none. AlGaN₂, BN, most compounds and interface energies are unchecked. That comparison came before the search was made to favour stoichiometric faces, and a rerun of most of its cases was still worse than predicting none. The calculated gaps of GaN and AlN are 3.15 and 5.61 eV, against a measured 3.43 (Liu et al., MRS Proceedings) and 6.02 (Physical Review B 82, 075208, 2010). So these values are this method's, and aren't known to be a real contact's.", "properties": {}}, "notes": ["on this polar face the barrier is rough, as the potential's slope in the semiconductor's middle is followed in a straight line to the face", "every interface is clean and at 0 K; the search lets the outer 3 to 4 Å of each crystal mix, which for a reactive metal can take up most or all of the contact, as that may be only 11 Å thick", "the search is short and can miss the lowest arrangement, and the barriers have no image lowering or band bending", "the k-mesh is shifted to leave out the zone's centre, so states at a band's very edge aren't sampled; a negative barrier means that the Fermi level lies in the band, and its size is rough", "VASP supplied the band edges' small steps from the k-mesh to the true extrema, and the spin–orbit shift", "in choosing the cells, any more or less N than a stoichiometric face has was priced at whichever end of the semiconductor's range of chemical potentials favours it least", "the search could add or remove outer atoms, so the element that meets the contact needn't be the one that usually ends this face"], "electron_barrier_eV": 1.33, "hole_barrier_eV": 1.82, "hse06_band_gap_eV": 3.15, "interface_energy_J_per_m2": 1.96, "interface_energy_with_no_reservoir_J_per_m2": 1.99, "values_are": "means over the cells", "cells_without_a_result": 0, "barrier_standard_error_eV": 0.19, "barrier_standard_error_is": "from the 0.27 eV by which such a contact's cells usually scatter", "chemical_potentials_against_the_elements_eV": {"Ga": -0.65, "N": -0.65, "Ta": -0.3, "Ge": -0.15}, "cells": [{"contact_face": "(0001)", "contact_strains_percent": [-2.0, -2.0], "area_angstrom2": 61.6, "formula": "Ga63Ge40N63Ta21", "electron_barrier_eV": 1.42, "hole_barrier_eV": 1.73, "interface_energy_J_per_m2": 1.95, "rough_electron_barrier_at_the_opposite_face_eV": 0.7, "k_mesh": [4, 4, 1], "largest_force_eV_per_angstrom": 0.092, "relaxation_settled": true, "thickest_mixed_layer_angstrom": 0.0, "contact_atoms": 61, "contact_atoms_over_3.6_angstrom_from_the_semiconductors": 45, "structure_from_the_learned_potential": {"lattice_angstrom": [[-1.594, -8.284, 0.0], [6.377, -5.523, 0.0], [2.381, -4.285, 39.613]], "species": ["Ge", "Ta", "Ge", "Ta", "Ge", "Ge", "Ge", "Ta", "Ge", "Ta", "Ta", "Ta", "Ge", "Ge", "Ge", "Ge", "N", "N", "N", "N", "N", "N", "N", "Ga", "Ga", "Ga", "Ga", "Ga", "Ga", "Ga", "N", "N", "N", "N", "N", "N", "N", "Ga", "Ga", "Ga", "Ga", "Ga", "Ga", "Ga", "N", "N", "N", "N", "N", "N", "N", "Ga", "Ga", "Ga", "Ga", "Ga", "Ga", "Ga", "N", "N", "N", "N", "N", "N", "N", "Ga", "Ga", "Ga", "Ga", "Ga", "Ga", "Ga", "N", "N", "N", "N", "N", "N", "N", "Ga", "Ga", "Ga", "Ga", "Ga", "Ga", "Ga", "N", "N", "N", "N", "N", "N", "N", "Ga", "Ga", "Ga", "Ga", "Ga", "Ga", "Ga", "N", "N", "N", "N", "N", "N", "N", "Ga", "Ga", "Ga", "Ga", "Ga", "Ga", "Ga", "N", "N", "N", "N", "Ga", "N", "N", "N", "Ga", "Ga", "Ga", "Ga", "Ga", "Ga", "N", "N", "N", "N", "N", "N", "Ga", "Ga", "Ga", "Ga", "Ga", "Ga", "Ga", "N", "Ge", "Ge", "Ge", "Ge", "Ge", "Ta", "Ge", "Ta", "Ta", "Ta", "Ge", "Ta", "Ta", "Ge", "Ge", "Ge", "Ge", "Ge", "Ge", "Ge", "Ge", "Ta", "Ta", "Ta", "Ge", "Ge", "Ge", "Ge", "Ge", "Ge", "Ta", "Ta", "Ta", "Ge", "Ge", "Ge", "Ge", "Ge", "Ge", "Ge", "Ge", "Ge", "Ta", "Ta", "Ta"], "cartesian_positions_angstrom": [[2.218, -3.657, -15.11], [3.244, -10.96, -15.074], [3.673, -8.099, -15.02], [1.623, -6.379, -14.99], [-0.397, -4.382, -15.002], [1.069, -9.131, -15.01], [-1.004, -7.21, -14.991], [0.029, -1.682, -14.955], [4.37, -5.389, -14.584], [4.863, -8.743, -12.865], [2.008, -2.402, -12.856], [-0.339, -5.721, -12.772], [2.504, -5.055, -12.692], [-1.144, -8.387, -12.597], [1.801, -8.338, -12.551], [3.161, -10.769, -12.475], [4.802, -8.294, -10.833], [3.132, -5.508, -10.774], [1.631, -2.714, -10.768], [-0.008, -5.564, -10.736], [6.371, -5.556, -10.674], [3.188, -11.06, -10.58], [1.632, -8.257, -10.576], [4.739, -6.448, -10.152], [0.04, -3.672, -10.133], [3.163, -3.696, -10.032], [1.6, -6.426, -10.016], [4.782, -12.006, -10.007], [3.234, -9.183, -9.99], [0.021, -9.208, -9.996], [0.007, -3.677, -8.173], [4.77, -6.446, -8.174], [3.187, -3.686, -8.097], [4.787, -11.972, -8.087], [1.593, -6.43, -8.086], [3.207, -9.199, -8.073], [0.004, -9.207, -8.074], [4.804, -8.271, -7.467], [6.363, -5.535, -7.456], [-0.0, -5.506, -7.456], [3.198, -5.527, -7.451], [1.592, -2.77, -7.451], [3.188, -11.047, -7.442], [1.599, -8.274, -7.438], [3.188, -11.045, -5.507], [1.596, -8.282, -5.504], [-0.001, -5.516, -5.516], [4.792, -8.28, -5.524], [3.194, -5.525, -5.513], [1.593, -2.766, -5.514], [-0.004, -0.003, -5.517], [3.19, -3.683, -4.86], [-0.0, -9.206, -4.863], [4.784, -11.966, -4.863], [3.194, -9.201, -4.863], [1.595, -6.439, -4.862], [0.001, -3.68, -4.858], [4.785, -6.444, -4.858], [3.188, -3.682, -2.917], [0.0, -9.204, -2.917], [4.783, -11.965, -2.917], [3.188, -9.204, -2.917], [1.594, -6.443, -2.917], [0.0, -3.682, -2.917], [4.783, -6.443, -2.917], [3.188, -11.045, -2.277], [1.594, -8.284, -2.277], [0.0, -5.522, -2.277], [4.783, -8.284, -2.277], [3.188, -5.522, -2.277], [1.594, -2.761, -2.277], [0.0, 0.0, -2.277], [3.188, -11.045, -0.32], [1.594, -8.284, -0.32], [0.0, -5.522, -0.32], [4.783, -8.284, -0.32], [3.188, -5.522, -0.32], [1.594, -2.761, -0.32], [0.0, 0.0, -0.32], [3.188, -3.682, 0.32], [0.0, -9.204, 0.32], [4.783, -11.965, 0.32], [3.188, -9.204, 0.32], [1.594, -6.443, 0.32], [0.0, -3.682, 0.32], [4.783, -6.443, 0.32], [3.188, -3.682, 2.277], [0.0, -9.204, 2.277], [4.783, -11.965, 2.277], [3.188, -9.204, 2.277], [1.594, -6.443, 2.277], [0.0, -3.682, 2.277], [4.783, -6.443, 2.277], [3.188, -11.045, 2.917], [1.594, -8.284, 2.917], [0.0, -5.522, 2.917], [4.783, -8.284, 2.917], [3.188, -5.522, 2.917], [1.594, -2.761, 2.917], [0.0, 0.0, 2.917], [3.183, -11.045, 4.88], [1.597, -8.289, 4.882], [-0.002, -5.524, 4.909], [4.774, -8.279, 4.88], [3.197, -5.52, 4.881], [1.597, -2.759, 4.882], [-0.005, -0.011, 4.882], [3.187, -3.683, 5.513], [0.001, -9.201, 5.508], [4.758, -11.983, 5.474], [3.191, -9.208, 5.515], [1.621, -6.453, 5.475], [-0.005, -3.654, 5.474], [4.78, -6.446, 5.527], [3.19, -3.683, 7.472], [3.19, -9.208, 7.474], [4.777, -6.448, 7.491], [-0.002, -9.204, 7.466], [-0.004, -5.525, 7.768], [4.769, -11.977, 7.478], [-0.011, -3.67, 7.477], [1.61, -6.442, 7.482], [1.6, -2.758, 8.093], [1.596, -8.295, 8.096], [6.375, -5.542, 8.127], [3.177, -11.04, 8.122], [3.204, -5.505, 8.147], [4.761, -8.282, 8.15], [1.568, -2.753, 10.037], [1.601, -8.274, 10.046], [4.801, -13.811, 10.067], [3.188, -11.064, 10.071], [3.177, -5.488, 10.097], [4.764, -8.318, 10.096], [0.025, -9.203, 10.701], [1.674, -6.477, 10.754], [-0.004, -3.608, 10.782], [3.153, -3.63, 10.781], [3.157, -9.238, 10.785], [4.711, -12.029, 10.798], [4.781, -6.447, 10.887], [0.008, -5.536, 10.913], [2.705, -4.605, 13.21], [-0.49, -8.367, 13.195], [4.238, -9.244, 13.217], [3.753, -12.073, 13.226], [0.513, -2.748, 13.232], [0.01, -5.55, 13.194], [2.194, -7.371, 13.204], [1.64, -10.158, 13.424], [4.798, -6.476, 13.57], [1.614, -3.704, 15.555], [1.076, -6.504, 15.483], [4.806, -12.942, 15.572], [3.206, -8.304, 15.55], [5.335, -10.138, 15.506], [0.543, -9.177, 15.547], [2.714, -11.124, 15.564], [5.901, -7.472, 15.625], [3.689, -5.492, 15.63], [0.261, -4.179, 17.814], [1.866, -8.764, 17.823], [5.054, -5.099, 17.832], [2.394, -6.012, 17.842], [4.017, -10.624, 17.831], [0.831, -1.419, 17.842], [-0.215, -6.952, 17.824], [2.971, -3.254, 17.819], [4.548, -7.883, 17.846], [3.721, -12.01, 20.088], [0.545, -2.815, 20.08], [2.116, -7.397, 20.084], [0.025, -5.558, 20.101], [1.629, -10.158, 20.102], [4.8, -6.479, 20.101], [2.706, -4.617, 20.099], [4.326, -9.262, 20.115], [-0.474, -8.311, 20.093], [1.074, -6.476, 22.386], [2.696, -11.102, 22.364], [5.876, -7.433, 22.326], [5.394, -10.12, 22.43], [0.595, -9.185, 22.367], [3.732, -5.535, 22.367], [4.804, -12.94, 22.336], [1.621, -3.69, 22.36], [3.207, -8.305, 22.3]]}, "structure_relaxed_in_r2scan": {"lattice_angstrom": [[-1.594, -8.284, 0.0], [6.377, -5.523, 0.0], [2.38, -4.254, 39.664]], "species": ["Ge", "Ta", "Ge", "Ta", "Ge", "Ge", "Ge", "Ta", "Ge", "Ta", "Ta", "Ta", "Ge", "Ge", "Ge", "Ge", "N", "N", "N", "N", "N", "N", "N", "Ga", "Ga", "Ga", "Ga", "Ga", "Ga", "Ga", "N", "N", "N", "N", "N", "N", "N", "Ga", "Ga", "Ga", "Ga", "Ga", "Ga", "Ga", "N", "N", "N", "N", "N", "N", "N", "Ga", "Ga", "Ga", "Ga", "Ga", "Ga", "Ga", "N", "N", "N", "N", "N", "N", "N", "Ga", "Ga", "Ga", "Ga", "Ga", "Ga", "Ga", "N", "N", "N", "N", "N", "N", "N", "Ga", "Ga", "Ga", "Ga", "Ga", "Ga", "Ga", "N", "N", "N", "N", "N", "N", "N", "Ga", "Ga", "Ga", "Ga", "Ga", "Ga", "Ga", "N", "N", "N", "N", "N", "N", "N", "Ga", "Ga", "Ga", "Ga", "Ga", "Ga", "Ga", "N", "N", "N", "N", "Ga", "N", "N", "N", "Ga", "Ga", "Ga", "Ga", "Ga", "Ga", "N", "N", "N", "N", "N", "N", "Ga", "Ga", "Ga", "Ga", "Ga", "Ga", "Ga", "N", "Ge", "Ge", "Ge", "Ge", "Ge", "Ta", "Ge", "Ta", "Ta", "Ta", "Ge", "Ta", "Ta", "Ge", "Ge", "Ge", "Ge", "Ge", "Ge", "Ge", "Ge", "Ta", "Ta", "Ta", "Ge", "Ge", "Ge", "Ge", "Ge", "Ge", "Ta", "Ta", "Ta", "Ge", "Ge", "Ge", "Ge", "Ge", "Ge", "Ge", "Ge", "Ge", "Ta", "Ta", "Ta"], "cartesian_positions_angstrom": [[2.302, -3.721, -15.11], [3.292, -10.967, -15.084], [3.718, -8.128, -15.012], [1.65, -6.425, -14.966], [-0.3, -4.394, -15.002], [1.114, -9.203, -15.0], [-1.003, -7.225, -14.997], [0.061, -1.705, -14.916], [4.365, -5.4, -14.465], [4.893, -8.77, -12.88], [1.982, -2.477, -12.885], [-0.261, -5.734, -12.824], [2.527, -5.072, -12.638], [-1.067, -8.376, -12.597], [1.686, -8.362, -12.529], [3.049, -10.634, -12.488], [4.797, -8.298, -10.822], [3.132, -5.516, -10.729], [1.62, -2.712, -10.738], [-0.006, -5.575, -10.719], [6.383, -5.562, -10.682], [3.19, -11.041, -10.594], [1.623, -8.251, -10.554], [4.749, -6.456, -10.166], [0.038, -3.688, -10.155], [3.168, -3.683, -10.048], [1.587, -6.424, -9.998], [4.783, -11.997, -10.043], [3.234, -9.169, -9.995], [0.018, -9.218, -9.988], [0.002, -3.68, -8.158], [4.772, -6.446, -8.164], [3.185, -3.683, -8.093], [4.781, -11.975, -8.093], [1.588, -6.431, -8.058], [3.204, -9.196, -8.062], [0.004, -9.208, -8.054], [4.805, -8.271, -7.472], [6.36, -5.533, -7.467], [-0.011, -5.508, -7.461], [3.198, -5.526, -7.461], [1.586, -2.776, -7.458], [3.188, -11.048, -7.456], [1.598, -8.276, -7.437], [3.187, -11.045, -5.506], [1.595, -8.283, -5.492], [-0.005, -5.517, -5.508], [4.79, -8.28, -5.517], [3.194, -5.524, -5.508], [1.591, -2.767, -5.507], [-0.005, -0.002, -5.512], [3.189, -3.683, -4.867], [-0.003, -9.207, -4.87], [4.781, -11.967, -4.869], [3.194, -9.202, -4.87], [1.593, -6.438, -4.869], [-0.001, -3.681, -4.863], [4.784, -6.444, -4.864], [3.188, -3.682, -2.917], [0.0, -9.204, -2.917], [4.783, -11.965, -2.917], [3.188, -9.204, -2.917], [1.594, -6.443, -2.917], [0.0, -3.682, -2.917], [4.783, -6.443, -2.917], [3.188, -11.045, -2.277], [1.594, -8.284, -2.277], [0.0, -5.522, -2.277], [4.783, -8.284, -2.277], [3.188, -5.522, -2.277], [1.594, -2.761, -2.277], [0.0, 0.0, -2.277], [3.188, -11.045, -0.32], [1.594, -8.284, -0.32], [0.0, -5.522, -0.32], [4.783, -8.284, -0.32], [3.188, -5.522, -0.32], [1.594, -2.761, -0.32], [0.0, 0.0, -0.32], [3.188, -3.682, 0.32], [0.0, -9.204, 0.32], [4.783, -11.965, 0.32], [3.188, -9.204, 0.32], [1.594, -6.443, 0.32], [0.0, -3.682, 0.32], [4.783, -6.443, 0.32], [3.188, -3.682, 2.277], [0.0, -9.204, 2.277], [4.783, -11.965, 2.277], [3.188, -9.204, 2.277], [1.594, -6.443, 2.277], [0.0, -3.682, 2.277], [4.783, -6.443, 2.277], [3.188, -11.045, 2.917], [1.594, -8.284, 2.917], [0.0, -5.522, 2.917], [4.783, -8.284, 2.917], [3.188, -5.522, 2.917], [1.594, -2.761, 2.917], [0.0, 0.0, 2.917], [3.178, -11.039, 4.865], [1.587, -8.276, 4.866], [-0.012, -5.518, 4.866], [4.772, -8.28, 4.865], [3.178, -5.518, 4.865], [1.584, -2.76, 4.867], [-0.015, 0.005, 4.866], [3.181, -3.679, 5.512], [-0.012, -9.197, 5.499], [4.769, -11.96, 5.512], [3.18, -9.2, 5.514], [1.584, -6.432, 5.511], [-0.016, -3.677, 5.512], [4.767, -6.442, 5.516], [3.173, -3.674, 7.458], [3.169, -9.195, 7.463], [4.752, -6.443, 7.462], [-0.022, -9.19, 7.439], [-0.027, -5.513, 8.103], [4.758, -11.952, 7.461], [-0.027, -3.674, 7.463], [1.571, -6.42, 7.46], [1.574, -2.747, 8.071], [1.573, -8.265, 8.077], [6.344, -5.519, 8.092], [3.163, -11.032, 8.115], [3.17, -5.511, 8.131], [4.757, -8.275, 8.138], [1.557, -2.718, 10.011], [1.572, -8.244, 10.017], [4.745, -13.8, 10.017], [3.15, -11.033, 10.076], [3.15, -5.487, 10.069], [4.746, -8.29, 10.085], [-0.016, -9.158, 10.639], [1.569, -6.413, 10.74], [-0.008, -3.649, 10.712], [3.12, -3.634, 10.744], [3.134, -9.188, 10.755], [4.737, -11.992, 10.723], [4.749, -6.426, 10.875], [-0.049, -5.506, 10.088], [2.757, -4.629, 13.135], [-0.442, -8.345, 13.088], [4.324, -9.27, 13.27], [3.83, -12.121, 13.184], [0.525, -2.816, 13.141], [0.088, -5.58, 13.328], [2.337, -7.486, 13.058], [1.754, -10.187, 13.421], [4.826, -6.516, 13.573], [1.664, -3.743, 15.552], [1.168, -6.56, 15.484], [4.866, -12.987, 15.566], [3.262, -8.336, 15.611], [5.384, -10.159, 15.544], [0.585, -9.226, 15.505], [2.762, -11.164, 15.57], [5.951, -7.489, 15.626], [3.759, -5.52, 15.63], [0.319, -4.194, 17.833], [1.904, -8.791, 17.838], [5.111, -5.108, 17.85], [2.442, -6.031, 17.868], [4.063, -10.64, 17.877], [0.885, -1.431, 17.872], [-0.169, -6.961, 17.819], [3.014, -3.277, 17.835], [4.609, -7.9, 17.859], [3.752, -12.034, 20.126], [0.575, -2.835, 20.114], [2.148, -7.421, 20.098], [0.065, -5.583, 20.114], [1.674, -10.174, 20.129], [4.848, -6.497, 20.126], [2.761, -4.633, 20.13], [4.371, -9.261, 20.132], [-0.41, -8.317, 20.124], [1.128, -6.473, 22.417], [2.724, -11.118, 22.411], [5.931, -7.448, 22.368], [5.405, -10.139, 22.439], [0.646, -9.191, 22.408], [3.763, -5.545, 22.42], [4.843, -12.956, 22.377], [1.668, -3.7, 22.384], [3.251, -8.306, 22.318]]}}, {"contact_face": "(0001)", "contact_strains_percent": [-2.0, -2.0], "area_angstrom2": 61.6, "formula": "Ga63Ge41N63Ta20", "electron_barrier_eV": 1.25, "hole_barrier_eV": 1.9, "interface_energy_J_per_m2": 1.96, "rough_electron_barrier_at_the_opposite_face_eV": 0.53, "k_mesh": [4, 4, 1], "largest_force_eV_per_angstrom": 0.287, "relaxation_settled": true, "thickest_mixed_layer_angstrom": 0.0, "contact_atoms": 61, "contact_atoms_over_3.6_angstrom_from_the_semiconductors": 45, "structure_from_the_learned_potential": {"lattice_angstrom": [[-1.594, 8.284, 0.0], [-6.377, -5.523, 0.0], [-1.574, 1.887, 39.604]], "species": ["Ta", "Ge", "Ge", "Ge", "Ge", "Ta", "Ta", "Ge", "Ge", "Ta", "Ta", "Ge", "Ge", "Ge", "Ge", "Ge", "N", "N", "N", "N", "N", "N", "N", "Ga", "Ga", "Ga", "Ga", "Ga", "Ga", "Ga", "N", "N", "N", "N", "N", "N", "N", "Ga", "Ga", "Ga", "Ga", "Ga", "Ga", "Ga", "N", "N", "N", "N", "N", "N", "N", "Ga", "Ga", "Ga", "Ga", "Ga", "Ga", "Ga", "N", "N", "N", "N", "N", "N", "N", "Ga", "Ga", "Ga", "Ga", "Ga", "Ga", "Ga", "N", "N", "N", "N", "N", "N", "N", "Ga", "Ga", "Ga", "Ga", "Ga", "Ga", "Ga", "N", "N", "N", "N", "N", "N", "N", "Ga", "Ga", "Ga", "Ga", "Ga", "Ga", "Ga", "N", "N", "N", "N", "N", "N", "N", "Ga", "Ga", "Ga", "Ga", "Ga", "Ga", "Ga", "N", "N", "N", "N", "Ga", "N", "N", "N", "Ga", "Ga", "Ga", "Ga", "Ga", "Ga", "N", "N", "N", "N", "N", "N", "Ga", "Ga", "Ga", "Ga", "Ga", "Ga", "Ga", "N", "Ge", "Ge", "Ge", "Ge", "Ta", "Ge", "Ge", "Ta", "Ta", "Ta", "Ge", "Ta", "Ta", "Ge", "Ge", "Ge", "Ge", "Ge", "Ta", "Ta", "Ta", "Ge", "Ge", "Ge", "Ge", "Ge", "Ge", "Ge", "Ge", "Ge", "Ta", "Ta", "Ta", "Ge", "Ge", "Ge", "Ge", "Ge", "Ge", "Ge", "Ge", "Ge", "Ta", "Ta", "Ta"], "cartesian_positions_angstrom": [[-3.197, 5.492, -15.109], [-2.699, 2.714, -15.09], [-2.084, -0.003, -15.083], [-6.949, -0.95, -15.03], [-4.21, -1.854, -15.019], [-4.841, 0.89, -14.889], [-6.342, -3.696, -14.876], [-7.447, 1.769, -14.737], [-5.324, 3.711, -14.74], [-1.536, 3.279, -12.852], [-3.267, -0.517, -12.848], [-4.121, 2.498, -12.722], [-0.674, 0.252, -12.678], [-6.141, -0.222, -12.571], [-5.052, -2.531, -12.561], [-3.131, 5.581, -12.524], [-4.753, 2.726, -10.805], [-0.037, 0.042, -10.762], [-1.573, 2.805, -10.757], [-3.2, -0.051, -10.748], [-3.169, 5.529, -10.623], [-4.807, -2.798, -10.624], [-6.342, 0.034, -10.623], [-6.38, 1.894, -10.128], [-3.156, 1.813, -10.091], [-4.79, 4.55, -10.077], [-6.413, -3.68, -10.027], [-1.597, -0.892, -10.018], [-1.557, 4.608, -10.001], [-4.76, -0.924, -9.982], [-6.378, 1.862, -8.156], [-3.181, 1.835, -8.141], [-4.778, 4.591, -8.132], [-6.388, -3.683, -8.094], [-1.588, -0.917, -8.093], [-1.587, 4.604, -8.082], [-4.774, -0.922, -8.066], [-4.778, 2.754, -7.472], [-6.372, 0.024, -7.454], [-4.78, -2.773, -7.45], [-3.194, 5.52, -7.452], [-7.96, 2.762, -7.447], [-1.6, 2.759, -7.443], [-3.18, 0.008, -7.439], [-4.781, -2.765, -5.512], [-6.375, 0.007, -5.515], [-3.185, 0.004, -5.506], [-4.78, 2.758, -5.528], [0.004, -0.002, -5.511], [-1.596, 2.762, -5.509], [-3.192, 5.522, -5.515], [-6.376, -3.682, -4.86], [-1.593, 4.606, -4.863], [-4.782, -0.92, -4.864], [-6.372, 1.844, -4.86], [-1.591, -0.921, -4.86], [-3.189, 1.844, -4.858], [-4.782, 4.599, -4.862], [-6.377, -3.682, -2.917], [-1.594, 4.602, -2.917], [-4.783, -0.92, -2.917], [-6.377, 1.841, -2.917], [-1.594, -0.92, -2.917], [-3.188, 1.841, -2.917], [-4.783, 4.602, -2.917], [-4.783, -2.761, -2.277], [-6.377, 0.0, -2.277], [-3.188, 0.0, -2.277], [-4.783, 2.761, -2.277], [0.0, 0.0, -2.277], [-1.594, 2.761, -2.277], [-3.188, 5.522, -2.277], [-4.783, -2.761, -0.32], [-6.377, 0.0, -0.32], [-3.188, 0.0, -0.32], [-4.783, 2.761, -0.32], [0.0, 0.0, -0.32], [-1.594, 2.761, -0.32], [-3.188, 5.522, -0.32], [-6.377, -3.682, 0.32], [-1.594, 4.602, 0.32], [-4.783, -0.92, 0.32], [-6.377, 1.841, 0.32], [-1.594, -0.92, 0.32], [-3.188, 1.841, 0.32], [-4.783, 4.602, 0.32], [-6.377, -3.682, 2.277], [-1.594, 4.602, 2.277], [-4.783, -0.92, 2.277], [-6.377, 1.841, 2.277], [-1.594, -0.92, 2.277], [-3.188, 1.841, 2.277], [-4.783, 4.602, 2.277], [-4.783, -2.761, 2.917], [-6.377, 0.0, 2.917], [-3.188, 0.0, 2.917], [-4.783, 2.761, 2.917], [0.0, 0.0, 2.917], [-1.594, 2.761, 2.917], [-3.188, 5.522, 2.917], [-4.794, -2.76, 4.882], [-6.374, 0.001, 4.882], [-3.191, 0.005, 4.882], [-4.785, 2.756, 4.88], [0.006, 0.006, 4.881], [-1.594, 2.751, 4.88], [-3.191, 5.522, 4.909], [-6.38, -3.682, 5.527], [-1.574, 4.584, 5.473], [-4.78, -0.921, 5.508], [-6.379, 1.841, 5.513], [-1.59, -0.893, 5.475], [-3.191, 1.846, 5.514], [-4.81, 4.59, 5.475], [-3.192, 1.844, 7.474], [-6.378, 1.844, 7.473], [-6.384, -3.683, 7.491], [-4.784, -0.922, 7.466], [-3.192, 5.52, 7.772], [-4.8, 4.598, 7.48], [-1.59, 4.588, 7.477], [-1.587, -0.907, 7.481], [-3.199, 0.009, 8.095], [-6.372, 0.006, 8.092], [-4.802, -2.75, 8.13], [-4.785, 2.752, 8.122], [-7.951, 2.769, 8.145], [-1.604, 2.743, 8.15], [-3.179, 0.003, 10.043], [-6.386, -0.022, 10.037], [-4.781, -2.736, 10.071], [-4.801, 2.772, 10.073], [-1.636, 2.765, 10.094], [-7.951, 2.738, 10.094], [-4.772, -0.892, 10.706], [-1.587, -0.832, 10.754], [-1.536, 4.565, 10.778], [-6.355, 1.789, 10.775], [-3.233, 1.829, 10.784], [-4.877, 4.576, 10.796], [-6.386, -3.678, 10.886], [-3.198, 5.536, 10.904], [-7.382, 1.875, 13.204], [-2.668, 2.757, 13.212], [-4.253, -1.77, 13.2], [-5.38, 3.758, 13.227], [-3.186, 5.527, 13.188], [-2.093, 0.048, 13.208], [-6.901, -0.965, 13.227], [-4.761, 0.96, 13.423], [-6.381, -3.667, 13.568], [-7.157, 0.481, 15.553], [-1.823, -1.347, 15.479], [-3.986, -3.192, 15.581], [-2.378, 1.4, 15.553], [-2.942, 4.143, 15.507], [-4.517, -0.483, 15.549], [-5.016, 2.397, 15.56], [-6.638, -2.201, 15.619], [-6.106, -5.128, 15.628], [-3.172, -0.905, 17.815], [-1.596, 3.711, 17.846], [-6.361, 2.781, 17.855], [-2.126, 6.483, 17.827], [-5.32, -2.723, 17.835], [-3.721, 1.886, 17.819], [-4.223, 4.6, 17.823], [-1.048, 0.918, 17.83], [-5.824, 0.008, 17.83], [-4.263, -1.812, 20.077], [-2.679, 2.786, 20.087], [-7.457, 1.884, 20.105], [-3.178, 5.54, 20.106], [-6.371, -3.66, 20.091], [-4.768, 0.946, 20.102], [-6.87, -0.923, 20.108], [-5.269, 3.703, 20.094], [-2.094, 0.009, 20.081], [-2.885, 4.14, 22.369], [-6.134, -5.027, 22.412], [-4.548, -0.471, 22.322], [-1.803, -1.324, 22.323], [-6.596, -2.289, 22.42], [-5.053, 2.346, 22.372], [-7.159, 0.485, 22.334], [-3.988, -3.194, 22.338], [-2.37, 1.402, 22.332]]}, "structure_relaxed_in_r2scan": {"lattice_angstrom": [[-1.594, 8.284, 0.0], [-6.377, -5.523, 0.0], [-1.602, 1.91, 39.661]], "species": ["Ta", "Ge", "Ge", "Ge", "Ge", "Ta", "Ta", "Ge", "Ge", "Ta", "Ta", "Ge", "Ge", "Ge", "Ge", "Ge", "N", "N", "N", "N", "N", "N", "N", "Ga", "Ga", "Ga", "Ga", "Ga", "Ga", "Ga", "N", "N", "N", "N", "N", "N", "N", "Ga", "Ga", "Ga", "Ga", "Ga", "Ga", "Ga", "N", "N", "N", "N", "N", "N", "N", "Ga", "Ga", "Ga", "Ga", "Ga", "Ga", "Ga", "N", "N", "N", "N", "N", "N", "N", "Ga", "Ga", "Ga", "Ga", "Ga", "Ga", "Ga", "N", "N", "N", "N", "N", "N", "N", "Ga", "Ga", "Ga", "Ga", "Ga", "Ga", "Ga", "N", "N", "N", "N", "N", "N", "N", "Ga", "Ga", "Ga", "Ga", "Ga", "Ga", "Ga", "N", "N", "N", "N", "N", "N", "N", "Ga", "Ga", "Ga", "Ga", "Ga", "Ga", "Ga", "N", "N", "N", "N", "Ga", "N", "N", "N", "Ga", "Ga", "Ga", "Ga", "Ga", "Ga", "N", "N", "N", "N", "N", "N", "Ga", "Ga", "Ga", "Ga", "Ga", "Ga", "Ga", "N", "Ge", "Ge", "Ge", "Ge", "Ta", "Ge", "Ge", "Ta", "Ta", "Ta", "Ge", "Ta", "Ta", "Ge", "Ge", "Ge", "Ge", "Ge", "Ta", "Ta", "Ta", "Ge", "Ge", "Ge", "Ge", "Ge", "Ge", "Ge", "Ge", "Ge", "Ta", "Ta", "Ta", "Ge", "Ge", "Ge", "Ge", "Ge", "Ge", "Ge", "Ge", "Ge", "Ta", "Ta", "Ta"], "cartesian_positions_angstrom": [[-3.196, 5.504, -15.137], [-2.713, 2.713, -15.073], [-2.085, 0.01, -15.066], [-6.942, -0.947, -15.028], [-4.232, -1.849, -15.024], [-4.838, 0.873, -14.86], [-6.34, -3.674, -14.86], [-7.429, 1.791, -14.726], [-5.358, 3.703, -14.752], [-1.557, 3.31, -12.867], [-3.228, -0.58, -12.855], [-4.162, 2.646, -12.705], [-0.668, 0.2, -12.674], [-6.152, -0.236, -12.562], [-5.011, -2.55, -12.555], [-3.148, 5.532, -12.53], [-4.766, 2.742, -10.771], [-0.036, 0.037, -10.743], [-1.574, 2.798, -10.749], [-3.214, -0.049, -10.745], [-3.181, 5.526, -10.611], [-4.82, -2.791, -10.602], [-6.335, 0.032, -10.612], [-6.385, 1.888, -10.128], [-3.16, 1.819, -10.112], [-4.802, 4.566, -10.07], [-6.417, -3.679, -10.025], [-1.607, -0.893, -10.035], [-1.56, 4.607, -10.019], [-4.764, -0.921, -9.979], [-6.383, 1.859, -8.141], [-3.183, 1.835, -8.138], [-4.783, 4.592, -8.115], [-6.394, -3.684, -8.079], [-1.593, -0.916, -8.091], [-1.588, 4.604, -8.081], [-4.774, -0.923, -8.05], [-4.782, 2.751, -7.48], [-6.375, 0.021, -7.461], [-4.785, -2.775, -7.452], [-3.194, 5.52, -7.462], [-7.966, 2.76, -7.453], [-1.604, 2.761, -7.451], [-3.18, 0.009, -7.446], [-4.782, -2.766, -5.505], [-6.376, 0.006, -5.51], [-3.185, 0.004, -5.502], [-4.78, 2.758, -5.523], [0.002, -0.002, -5.506], [-1.599, 2.762, -5.505], [-3.192, 5.523, -5.512], [-6.379, -3.683, -4.866], [-1.594, 4.606, -4.868], [-4.783, -0.921, -4.869], [-6.374, 1.843, -4.865], [-1.593, -0.921, -4.865], [-3.19, 1.843, -4.862], [-4.782, 4.598, -4.868], [-6.377, -3.682, -2.917], [-1.594, 4.602, -2.917], [-4.783, -0.92, -2.917], [-6.377, 1.841, -2.917], [-1.594, -0.92, -2.917], [-3.188, 1.841, -2.917], [-4.783, 4.602, -2.917], [-4.783, -2.761, -2.277], [-6.377, 0.0, -2.277], [-3.188, 0.0, -2.277], [-4.783, 2.761, -2.277], [0.0, 0.0, -2.277], [-1.594, 2.761, -2.277], [-3.188, 5.522, -2.277], [-4.783, -2.761, -0.32], [-6.377, 0.0, -0.32], [-3.188, 0.0, -0.32], [-4.783, 2.761, -0.32], [0.0, 0.0, -0.32], [-1.594, 2.761, -0.32], [-3.188, 5.522, -0.32], [-6.377, -3.682, 0.32], [-1.594, 4.602, 0.32], [-4.783, -0.92, 0.32], [-6.377, 1.841, 0.32], [-1.594, -0.92, 0.32], [-3.188, 1.841, 0.32], [-4.783, 4.602, 0.32], [-6.377, -3.682, 2.277], [-1.594, 4.602, 2.277], [-4.783, -0.92, 2.277], [-6.377, 1.841, 2.277], [-1.594, -0.92, 2.277], [-3.188, 1.841, 2.277], [-4.783, 4.602, 2.277], [-4.783, -2.761, 2.917], [-6.377, 0.0, 2.917], [-3.188, 0.0, 2.917], [-4.783, 2.761, 2.917], [0.0, 0.0, 2.917], [-1.594, 2.761, 2.917], [-3.188, 5.522, 2.917], [-4.783, -2.768, 4.866], [-6.378, -0.001, 4.867], [-3.184, -0.002, 4.868], [-4.781, 2.761, 4.866], [0.001, -0.0, 4.866], [-1.592, 2.76, 4.865], [-3.188, 5.52, 4.869], [-6.38, -3.685, 5.517], [-1.595, 4.597, 5.511], [-4.781, -0.925, 5.498], [-6.376, 1.843, 5.507], [-1.587, -0.924, 5.509], [-3.186, 1.843, 5.508], [-4.783, 4.6, 5.511], [-3.186, 1.841, 7.454], [-6.371, 1.842, 7.454], [-6.383, -3.688, 7.465], [-4.779, -0.927, 7.44], [-3.188, 5.515, 8.091], [-4.78, 4.6, 7.466], [-1.598, 4.594, 7.468], [-1.58, -0.93, 7.464], [-3.182, -0.003, 8.069], [-6.369, -0.003, 8.072], [-4.791, -2.765, 8.106], [-4.779, 2.756, 8.107], [-7.959, 2.761, 8.126], [-1.596, 2.75, 8.135], [-3.164, -0.001, 10.006], [-6.358, -0.02, 10.017], [-4.788, -2.753, 10.037], [-4.792, 2.761, 10.06], [-1.618, 2.755, 10.08], [-7.946, 2.742, 10.071], [-4.746, -0.905, 10.657], [-1.582, -0.905, 10.704], [-1.556, 4.59, 10.706], [-6.359, 1.797, 10.735], [-3.215, 1.819, 10.765], [-4.824, 4.602, 10.739], [-6.379, -3.686, 10.876], [-3.184, 5.508, 10.133], [-7.395, 1.88, 13.185], [-2.667, 2.792, 13.219], [-4.262, -1.721, 13.11], [-5.39, 3.806, 13.161], [-3.245, 5.56, 13.308], [-2.07, 0.141, 13.061], [-6.998, -0.973, 13.19], [-4.707, 0.994, 13.404], [-6.397, -3.629, 13.578], [-7.187, 0.502, 15.576], [-1.85, -1.277, 15.466], [-4.018, -3.164, 15.56], [-2.409, 1.42, 15.58], [-2.959, 4.152, 15.529], [-4.562, -0.452, 15.526], [-5.06, 2.421, 15.544], [-6.651, -2.188, 15.643], [-6.138, -5.099, 15.62], [-3.204, -0.868, 17.858], [-1.627, 3.745, 17.884], [-6.385, 2.812, 17.883], [-2.166, 6.513, 17.823], [-5.333, -2.692, 17.844], [-3.754, 1.915, 17.824], [-4.26, 4.642, 17.822], [-1.072, 0.955, 17.841], [-5.852, 0.043, 17.841], [-4.312, -1.776, 20.108], [-2.72, 2.816, 20.12], [-7.503, 1.918, 20.131], [-3.215, 5.569, 20.113], [-6.396, -3.627, 20.094], [-4.794, 0.987, 20.119], [-6.884, -0.89, 20.128], [-5.29, 3.735, 20.122], [-2.102, 0.049, 20.107], [-2.917, 4.162, 22.405], [-6.144, -5.0, 22.433], [-4.574, -0.432, 22.352], [-1.837, -1.3, 22.35], [-6.644, -2.255, 22.424], [-5.088, 2.387, 22.409], [-7.189, 0.514, 22.368], [-4.01, -3.143, 22.384], [-2.402, 1.414, 22.387]]}}], "run_times": ["structure search with the learned potential PET-MAD, 2 runs (187 atoms): 1,058 to 1,070 s each on 16 vCPUs (AMD EPYC).", "r²SCAN relaxation in our DFT code, 2 runs (187 atoms): 531 to 674 s each on 16 vCPUs (AMD EPYC).", "r²SCAN single point in our DFT code (187 atoms): 2,327 s on 16 vCPUs (Intel Xeon).", "r²SCAN single point in our DFT code (187 atoms): 251 s on 16 vCPUs (AMD EPYC)."]}